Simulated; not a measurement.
{"formula": "Ba5Sb", "space_group": "P4/mmm", "property": "Bader charges", "method": {"name": "r²SCAN, with Bader's analysis of the density", "program": "our DFT code", "known_error": "In our tests on over 100 crystals, our DFT code's and VASP's mean charges of an element differed by 0.01 e in the median, and by about 0.3 e at most, in perchlorates, where our DFT code's match a calculation with all the electrons."}, "notes": ["Sites are numbered by element in the order of the structure's list, and are given only where an element's atoms differ by 0.05 e or more.", "A Bader charge is not an oxidation state: in a salt it's usually smaller, and in an alloy it also counts how the atoms share the space.", "Our own script averages the atoms' charges, and gives any maximum of the density on a bond between two like atoms of a non-metal or metalloid to those atoms.", "Electrons between the atoms, as in an electride, count as an atom's unless the density has a maximum there.", "The values leave out spin–orbit coupling."], "caution": "The crystal's structure or ground state is in some doubt; see the notes after the results.", "structure": {"cell": {"a": 4.374, "c": 18.443}, "sites": [["Ba", "1a", 0, 0, 0], ["Ba", "2g", 0, 0, 0.4036], ["Ba", "2h", 0.5, 0.5, 0.1932], ["Sb", "1d", 0.5, 0.5, 0.5]], "relaxed_in": "r²SCAN", "starting_structure": "a calculated one from the Alexandria database"}, "values": {"mean_charges_e": {"Ba": 0.37, "Sb": -1.82}, "charges_of_unlike_sites_e": {"Ba1": 0.02, "Ba2": 1.06, "Ba3": -0.16}, "mean_basin_volumes_Å3": {"Ba": 59.6, "Sb": 54.3}}, "ground_state": {"method": "r²SCAN", "program": "our DFT code", "energy_above_hull_meV_per_atom": 87, "magnetic_order": "ferromagnetic", "kind_of_order_is_decided_in_this_method": false}, "notes_on_the_results": {"notes": ["The remaining notes are on the crystal's structure and ground state.", "The magnetic order is undecided, since a rougher run with opposed spins, which are slight within the atomic spheres, ended near or below parallel spins and wasn't followed up. DFT often gives a metal weak moments that the real one lacks, so this one's may not be real."]}, "run_times": {"this_property": ["Our DFT code, r²SCAN single point with Bader charges (6 atoms, 256 k-points, spin-polarised): 11 min on 4 vCPUs (Intel Xeon)."]}}